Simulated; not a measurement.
{"material": "amorphous SiO₂/largely crystalline HfO₂ with an oxide layer of 50% Ga and 50% Gd", "family": "dipole layers between amorphous silica and largely crystalline hafnia", "design": {"dopant": "Ga", "codopant": "Gd", "share": 50}, "added_cations_1e14_per_cm2": {"Ga": 3.63, "Gd": 3.63}, "method": "Learned potentials made this structure. NEP89 quenched the two films, and PET-MAD relaxed them, and then, with every mass set to 25 u, melted the middle of the stack at 5000 K, held it at 3200 K for 4.5 ps, cooled it to 1400 K in 9 ps and then to 100 K, and relaxed it. r²SCAN in VASP at 420 eV (PAW, Γ point, dipole correction) then relaxed it for up to 12 steps, towards 0.12 eV/Å. Atoms tagged 0 stayed where the potentials put them, and those tagged 2 moved as one body. A threshold shift is the vacuum step of a blank, which is the same stack with a layer of HfO₂, less this stack's. The learned potential is poor for open 4f shells, so it melted Y in place of Gd, and only the DFT relaxation tells the two apart. There Gd is trivalent, with its 4f electrons held in the core, so their levels are left out of the gap. Our DFT code has no PAW file of Eu, Gd or Yb with 4f in the core, so VASP calculated these cells. The undoped ones are our DFT code's.", "check_against_measurements": "This method missed its check: for six elements, differences between mean shifts were 0.32 V off, where 0.25 was allowed and predicting no change gives 0.44. That supports a large change's direction, and not its size. The other quantities are unchecked. No measured shift was compared for Ga. Measured with Gd alone, in other stacks: about −0.35 V from a cap of unknown dose, though +0.11 V without the gate's silicon overlayer (Caraveo-Frescas et al., Applied Physics Letters, 2012).", "limits": "There is no silicon channel, gate metal or fixed charge, and the layer was put at the interface by hand. The potentials have no explicit long-range electrostatics. PET-MAD's energies favour large dipoles more than r²SCAN's do, so it probably exaggerates differences between layers. The slab's free faces can set its gap. The melt's height is fixed by an assumed volume for each oxide, which the added thickness mostly repeats.", "note": "This is one small glass. Its step scatters from glass to glass by 0.6 to 1.2 V, depending on the layer, so only the mean of many is a prediction. A state's shares are of its weight inside VASP's PAW spheres, and another division would give other shares.", "zero_of_the_shifts": "The blank only adds HfO₂ to HfO₂, which should shift nothing, yet its vacuum step lies 0.26 ± 0.05 V from that of the stack with no layer, for an unknown cause. So the zero of these shifts is unsure by about that much, and those from the blank were mostly more negative than the measured ones. This layer's mean shift is negative from the blank and positive from the stack with no layer, so the calculation doesn't show which way it moves a threshold.", "threshold_shift_of_all_cells_V": {"mean": -0.247, "standard_error": 0.072, "cells": 127, "mean_from_the_stack_with_no_layer": 0.017}, "r2SCAN": {"vacuum_step_hafnia_less_silica_eV": -1.709, "slab_gap_eV": 3.065, "highest_filled_state_shares": {"Si": 0.0, "O": 0.89, "Hf": 0.0, "Ga": 0.03, "Gd": 0.08}, "lowest_empty_state_shares": {"Si": 0.0, "O": 0.17, "Hf": 0.83, "Ga": 0.0, "Gd": 0.0}, "threshold_shift_V": 0.549, "largest_force_left_eV_per_angstrom": 0.116, "dopants": {"Ga": {"effective_coordination_number": 3.95, "oxygen_bond_angstrom": 1.845, "share_of_its_oxygens_on_Si": 0.57, "share_of_its_oxygens_on_Hf": 0.21}, "Gd": {"effective_coordination_number": 4.67, "oxygen_bond_angstrom": 2.248, "share_of_its_oxygens_on_Si": 0.42, "share_of_its_oxygens_on_Hf": 0.47}}, "Si_O_Si_bridges": 41, "oxygens_on_one_Si": 14, "O_O_bonds": 0}, "structure_from_the_learned_potentials": {"cell_angstrom": [10.5, 10.5, 30.0], "elements": "Si Si O O Si O Si O Si Si O O O O O O Si O O Si O O Si O O O O O Si O O O O Si O O Si Si O O Si O Si Si O O Si Si O O O O O O Si O O O O O O O Si O O Si O Si Si O O Si O O O O O O Hf O Hf O O O Hf O O O O O O O Hf O O Hf O O O Hf O Hf Hf Hf Hf O Hf O Hf Hf O Hf O O O O O Hf O O Hf Hf O O Hf Hf O O O O O O O O O Hf Hf O O O Hf O Hf Hf O Ga O O Ga Gd Gd Gd O O Ga O O O O Gd Ga O O O", "tags": "01010000111000011101111001001111111001100001110001010110001110011110111022211112211121111122122211112122122121122121211221212111121112221121111211111111111111111111", "positions_angstrom": [[4.026, 0.804, 6.404], [7.52, 3.591, 14.767], [7.85, 9.579, 5.557], [8.122, 6.578, 9.988], [6.425, 9.243, 6.315], [7.815, 1.216, 8.771], [9.622, 6.257, 6.233], [5.628, 2.714, 9.051], [2.661, 6.786, 12.381], [2.784, 2.556, 10.947], [10.139, 6.772, 15.055], [0.784, 2.546, 5.712], [5.471, 4.987, 5.764], [0.204, 5.222, 5.532], [9.85, 6.064, 7.851], [5.123, 0.934, 14.202], [7.174, 2.468, 9.596], [1.388, 6.674, 9.122], [6.724, 6.075, 7.825], [7.193, 5.472, 9.261], [0.132, 4.505, 10.096], [3.649, 3.802, 10.465], [0.66, 4.462, 11.636], [9.876, 7.841, 5.886], [8.093, 5.905, 5.723], [7.226, 2.023, 11.152], [2.8, 4.302, 5.652], [1.184, 4.244, 7.725], [8.68, 7.943, 10.693], [4.229, 6.528, 12.682], [1.875, 5.483, 11.849], [2.099, 1.865, 9.651], [1.981, 6.207, 16.259], [4.771, 4.071, 9.336], [5.738, 5.21, 9.969], [3.598, 0.368, 7.937], [8.024, 10.09, 8.681], [1.153, 7.277, 15.218], [5.568, 9.379, 12.054], [4.524, 2.376, 6.247], [1.084, 0.961, 6.016], [5.212, 10.276, 5.931], [9.383, 9.387, 6.127], [6.952, 9.061, 12.835], [7.723, 2.488, 13.627], [3.412, 1.388, 11.809], [1.238, 4.073, 6.113], [2.177, 0.593, 8.726], [4.113, 4.438, 7.904], [2.472, 3.349, 16.481], [6.049, 7.687, 5.916], [1.935, 7.145, 13.795], [2.629, 0.649, 5.535], [8.164, 9.355, 10.074], [2.473, 4.721, 15.595], [6.734, 9.429, 7.917], [9.28, 9.691, 7.732], [1.032, 0.646, 7.603], [7.865, 3.952, 9.26], [1.471, 3.015, 11.838], [2.395, 7.906, 11.245], [10.432, 10.447, 5.434], [4.257, 4.004, 6.347], [9.655, 1.333, 12.036], [7.996, 7.988, 12.145], [1.34, 8.07, 10.018], [10.308, 8.056, 10.644], [0.467, 5.274, 8.745], [8.119, 1.447, 12.436], [1.424, 8.759, 15.736], [1.758, 9.606, 9.478], [6.55, 6.152, 6.23], [5.265, 9.922, 23.754], [7.73, 8.503, 22.411], [2.715, 10.045, 23.867], [2.804, 9.857, 13.283], [1.197, 4.31, 14.666], [10.461, 1.368, 21.846], [2.492, 3.238, 18.563], [10.238, 10.073, 23.91], [9.566, 1.499, 23.557], [6.453, 6.984, 16.718], [10.439, 8.374, 21.834], [6.665, 8.202, 14.219], [9.334, 4.836, 23.424], [0.983, 6.622, 20.156], [8.902, 1.408, 17.773], [6.295, 10.088, 16.892], [6.448, 1.748, 18.721], [10.491, 4.864, 21.793], [2.826, 6.703, 23.795], [7.755, 4.651, 22.24], [4.806, 1.352, 19.836], [0.33, 3.162, 23.704], [8.199, 6.528, 23.885], [6.486, 10.107, 22.184], [3.383, 0.034, 16.24], [9.015, 10.314, 19.934], [5.239, 5.111, 21.797], [2.203, 6.646, 18.477], [5.294, 1.446, 21.948], [4.691, 8.402, 19.708], [3.97, 8.385, 23.305], [1.66, 3.158, 22.178], [7.759, 3.221, 18.046], [2.482, 8.412, 21.891], [1.371, 10.108, 22.261], [1.187, 3.022, 20.188], [4.021, 1.199, 23.558], [10.3, 1.414, 19.651], [1.014, 4.804, 18.316], [9.392, 8.178, 23.462], [0.139, 6.588, 23.766], [5.189, 8.414, 21.719], [2.56, 4.95, 21.95], [9.058, 3.114, 19.738], [5.547, 1.889, 24.566], [4.827, 5.103, 19.791], [6.272, 10.064, 20.062], [8.417, 3.108, 24.266], [6.696, 6.477, 22.368], [10.102, 4.923, 19.702], [7.805, 1.018, 22.836], [3.756, 1.677, 18.162], [4.089, 5.086, 23.459], [7.535, 6.532, 18.316], [8.825, 4.986, 17.933], [8.956, 6.623, 19.957], [3.601, 6.736, 20.106], [3.246, 3.163, 23.628], [1.046, 1.618, 18.041], [6.434, 4.604, 18.721], [4.35, 7.972, 15.249], [5.318, 6.915, 23.742], [2.5, 1.294, 22.036], [1.453, 6.612, 22.197], [5.26, 6.304, 14.333], [6.208, 6.897, 19.86], [5.778, 4.441, 24.246], [4.002, 3.234, 20.139], [10.022, 8.429, 19.688], [0.997, 10.171, 20.137], [7.612, 10.422, 18.449], [6.607, 2.956, 23.326], [6.862, 2.972, 16.158], [4.432, 0.125, 12.762], [8.336, 8.488, 18.294], [0.67, 1.118, 14.697], [10.046, 5.138, 14.301], [0.324, 2.512, 16.047], [1.101, 0.799, 12.752], [5.018, 1.425, 16.167], [9.065, 3.914, 15.292], [0.814, 8.232, 18.231], [5.991, 8.585, 15.925], [6.742, 4.925, 14.293], [3.544, 5.007, 18.245], [3.539, 8.183, 18.064], [9.89, 4.727, 12.559], [2.258, 10.061, 17.999], [3.04, 9.293, 14.979], [7.7, 10.48, 13.028], [3.722, 10.173, 19.831], [3.935, 4.976, 15.004]]}, "structure_after_r2SCAN": {"cell_angstrom": [10.5, 10.5, 30.0], "elements": "Si Si O O Si O Si O Si Si O O O O O O Si O O Si O O Si O O O O O Si O O O O Si O O Si Si O O Si O Si Si O O Si Si O O O O O O Si O O O O O O O Si O O Si O Si Si O O Si O O O O O O Hf O Hf O O O Hf O O O O O O O Hf O O Hf O O O Hf O Hf Hf Hf Hf O Hf O Hf Hf O Hf O O O O O Hf O O Hf Hf O O Hf Hf O O O O O O O O O Hf Hf O O O Hf O Hf Hf O Ga O O Ga Gd Gd Gd O O Ga O O O O Gd Ga O O O", "tags": "01010000111000011101111001001111111001100001110001010110001110011110111022211112211121111122122211112122122121122121211221212111121112221121111211111111111111111111", "positions_angstrom": [[4.026, 0.804, 6.404], [7.369, 3.715, 14.879], [7.85, 9.579, 5.557], [8.055, 6.613, 10.038], [6.425, 9.243, 6.315], [7.815, 1.216, 8.771], [9.622, 6.257, 6.233], [5.628, 2.714, 9.051], [2.557, 6.857, 12.475], [2.757, 2.568, 10.987], [10.001, 6.894, 15.054], [0.784, 2.546, 5.712], [5.471, 4.987, 5.764], [0.204, 5.222, 5.532], [9.85, 6.064, 7.851], [4.998, 0.99, 14.38], [7.171, 2.472, 9.606], [1.368, 6.676, 9.168], [6.724, 6.075, 7.825], [7.166, 5.49, 9.277], [0.129, 4.518, 10.105], [3.617, 3.802, 10.458], [0.616, 4.504, 11.657], [9.876, 7.841, 5.886], [8.093, 5.905, 5.723], [7.198, 2.055, 11.179], [2.8, 4.302, 5.652], [1.184, 4.244, 7.725], [8.622, 7.977, 10.741], [4.123, 6.603, 12.811], [1.815, 5.53, 11.94], [2.113, 1.829, 9.699], [1.775, 6.326, 16.41], [4.755, 4.064, 9.34], [5.708, 5.215, 9.973], [3.598, 0.368, 7.937], [8.024, 10.09, 8.681], [1.009, 7.38, 15.298], [5.492, 9.424, 12.188], [4.524, 2.376, 6.247], [1.084, 0.961, 6.016], [5.212, 10.276, 5.931], [9.383, 9.387, 6.127], [6.896, 9.129, 12.937], [7.483, 2.604, 13.721], [3.388, 1.466, 11.93], [1.238, 4.073, 6.113], [2.177, 0.593, 8.726], [4.113, 4.438, 7.904], [2.272, 3.52, 16.69], [6.049, 7.687, 5.916], [1.841, 7.216, 13.902], [2.629, 0.649, 5.535], [8.141, 9.388, 10.096], [2.311, 4.859, 15.754], [6.734, 9.429, 7.917], [9.28, 9.691, 7.732], [1.032, 0.646, 7.603], [7.851, 3.968, 9.286], [1.431, 3.06, 11.849], [2.299, 7.96, 11.325], [10.432, 10.447, 5.434], [4.257, 4.004, 6.347], [9.563, 1.518, 12.277], [7.942, 8.08, 12.206], [1.294, 8.089, 10.043], [10.251, 8.061, 10.664], [0.467, 5.274, 8.745], [7.995, 1.566, 12.553], [1.286, 8.848, 15.856], [1.739, 9.595, 9.462], [6.55, 6.152, 6.23], [4.965, 10.082, 23.94], [7.431, 8.662, 22.597], [2.415, 10.205, 24.053], [2.722, 9.927, 13.437], [1.077, 4.426, 14.779], [10.169, 1.541, 22.04], [2.245, 3.391, 18.758], [9.938, 10.233, 24.096], [9.267, 1.658, 23.743], [6.333, 7.118, 16.939], [10.144, 8.513, 22.03], [6.612, 8.295, 14.346], [9.034, 4.996, 23.61], [0.719, 6.776, 20.342], [8.65, 1.543, 18.031], [6.177, 10.201, 17.06], [6.18, 1.885, 18.892], [10.201, 5.025, 21.99], [2.526, 6.863, 23.981], [7.455, 4.81, 22.426], [4.538, 1.496, 20.009], [0.03, 3.322, 23.89], [7.9, 6.688, 24.071], [6.186, 10.267, 22.37], [3.276, 0.108, 16.437], [8.76, 10.467, 20.155], [4.949, 5.263, 21.993], [1.947, 6.792, 18.662], [4.994, 1.606, 22.134], [4.413, 8.537, 19.909], [3.67, 8.545, 23.492], [1.36, 3.318, 22.364], [7.515, 3.354, 18.271], [2.183, 8.572, 22.077], [1.071, 10.268, 22.447], [0.912, 3.203, 20.377], [3.722, 1.358, 23.744], [10.036, 1.566, 19.846], [0.775, 4.962, 18.508], [9.092, 8.337, 23.648], [-0.16, 6.748, 23.952], [4.887, 8.59, 21.913], [2.26, 5.11, 22.136], [8.798, 3.259, 19.951], [5.247, 2.049, 24.752], [4.562, 5.254, 19.992], [6.0, 10.227, 20.26], [8.117, 3.268, 24.452], [6.396, 6.637, 22.554], [9.864, 5.054, 19.896], [7.506, 1.178, 23.022], [3.486, 1.816, 18.358], [3.789, 5.246, 23.646], [7.306, 6.648, 18.576], [8.582, 5.105, 18.143], [8.712, 6.744, 20.177], [3.324, 6.886, 20.305], [2.946, 3.322, 23.815], [0.794, 1.797, 18.25], [6.2, 4.743, 18.969], [4.275, 8.082, 15.396], [5.018, 7.074, 23.928], [2.2, 1.454, 22.223], [1.153, 6.772, 22.383], [5.103, 6.416, 14.47], [5.932, 7.04, 20.085], [5.478, 4.601, 24.432], [3.746, 3.384, 20.319], [9.772, 8.572, 19.89], [0.718, 10.324, 20.348], [7.374, 10.557, 18.681], [6.307, 3.115, 23.512], [6.781, 3.126, 16.323], [4.362, 0.178, 12.899], [8.096, 8.619, 18.57], [0.669, 1.249, 14.914], [9.938, 5.247, 14.3], [0.122, 2.679, 16.202], [1.033, 0.931, 12.925], [4.874, 1.549, 16.342], [8.926, 4.061, 15.309], [0.561, 8.375, 18.424], [5.939, 8.691, 16.06], [6.559, 5.037, 14.427], [3.294, 5.162, 18.455], [3.302, 8.295, 18.254], [9.835, 4.777, 12.565], [2.018, 10.216, 18.147], [2.937, 9.39, 15.15], [7.606, 10.577, 13.122], [3.466, 10.31, 20.007], [3.788, 5.123, 15.204]]}, "run_times": ["melt and quench of 2 cells with the learned potential PET-MAD, 64 runs (164 atoms): 2,057 to 6,006 s each on 4 vCPUs (AMD EPYC, Intel Xeon).", "r²SCAN relaxation in VASP, 128 runs (164 atoms): 803 to 10,857 s each on 16 vCPUs (AMD EPYC, Intel Xeon).", "HSE06 single point in VASP, 4 runs (164 atoms): 1,574 to 2,315 s each on 16 vCPUs (AMD EPYC, Intel Xeon)."]}